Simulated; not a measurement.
{"formula": "Sr2FeO3I", "space_group": "P4/nmm", "property": "magnetic ground state among collinear orders", "method": {"name": "r²SCAN+U+rVV10 (U = 2.5 eV on Fe)", "program": "dft", "known_error": "On oxides and halides with a U in our tests, it told rightly whether a magnet has a net moment or is an antiferromagnet in 158 of 184, missed measured ordered moments by 0.3 μB on average, and gave an order to 10 of 11 that really have none. Its competing phases and elements may have used any of our builds. Put on one zero, their energies agreed within 0.13 meV per atom in nine of ten, but about one magnetic run in fifty ended in another state."}, "notes": ["The moments are spins alone, and a site's is that within a sphere whose radius is about 0.4 of its atom's shortest bond.", "A label such as O1 counts that element's sites, in the structure's order.", "The values with spin–orbit coupling rest on a further run, with no atom moved and the spins started along c. All the others leave it out.", "In our tests on oxides, the gap in r²SCAN with a U missed measured ones by 0.5 eV on average, and was about as often too wide as too narrow.", "With spin–orbit coupling a gap in r²SCAN+U+rVV10 is usually too narrow, so it needn't be nearer the real one than the gap without."], "caution": "Some of these results are doubtful; see the notes after them.", "values": {"magnetic_order": "antiferromagnetic", "kind_of_order_is_decided_in_this_method": true, "net_moment_μB_per_formula_unit": 0.0, "site_moments_μB": {"Fe": [3.76, -3.76], "O1": [0.19, -0.19]}, "with_spin_orbit": {"sizes_of_spin_moments_μB": {"Fe": 3.76, "O": {"from": 0.0, "to": 0.19}}}, "without_it_on_the_same_k_points": {"sizes_of_spin_moments_μB": {"Fe": 3.76, "O": {"from": 0.0, "to": 0.19}}}, "list_of_orders": [{"order": "the ground state's order (spins opposed in all of the Fe–Fe pairs at 3.97 Å, half at 6.51 Å and half at 10.89 Å)", "energy_meV_per_magnetic_atom": -172}, {"order": "spins opposed in half of the Fe–Fe pairs at 3.97 Å, half at 6.51 Å and half at 10.89 Å", "energy_meV_per_magnetic_atom": -96}, {"order": "spins opposed in none of the Fe–Fe pairs at 3.97 Å, all at 6.51 Å and all at 10.89 Å", "energy_meV_per_magnetic_atom": -1.3}, {"order": "spins opposed in none of the Fe–Fe pairs at 3.97 Å, all at 6.51 Å and none at 10.89 Å", "energy_meV_per_magnetic_atom": -1.2}, {"order": "parallel spins", "energy_meV_per_magnetic_atom": 0}]}, "structure": {"origin_choice": 2, "cell": {"a": 3.956, "c": 16.45}, "sites": [["Sr", "2c", 0.25, 0.25, 0.0833], ["Sr", "2c", 0.25, 0.25, 0.2961], ["Fe", "2c", 0.25, 0.25, 0.8208], ["O", "2c", 0.25, 0.25, 0.9357], ["O", "4f", 0.75, 0.25, 0.1986], ["I", "2c", 0.25, 0.25, 0.5973]], "relaxed_in": "r²SCAN+U+rVV10 (U = 2.5 eV on Fe)", "starting_structure": "a calculated one from the Open Quantum Materials Database"}, "ground_state": {"method": "r²SCAN+U+rVV10", "program": "dft", "energy_above_hull_meV_per_atom": 0}, "notes_on_the_results": {"notes": ["By their coarse meshes of k-points, the list's energies can be several meV off.", "Spins are opposed in all of the Fe–Fe pairs at 3.96 Å and in none at 5.60 Å. The spins form alternating (110) layers, 2.8 Å apart. The pairs that O bridges at over 140° are Fe–O–Fe at 3.96 Å (162°), all opposed.", "This is the lowest state found from seven collinear starts. The list's distances and energies, per Fe, are from rougher runs with fewer k-points, on the structure relaxed from parallel spins. With the two compared states relaxed and with the full k-points, this state lies 175 meV per Fe below parallel spins. The list leaves out further states, from −0.1 up.", "The ground state's band edges weren't searched for again with spin–orbit coupling, so its gap with that may be too wide."]}}